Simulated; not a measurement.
{"formula": "ZrCo4Pd", "space_group": "F-43m", "property": "orbital make-up of the electronic states", "method": {"name": "r²SCAN, with Löwdin's projections of the states", "program": "our DFT code", "known_error": "In our tests on 61 crystals, our DFT code and VASP agreed within 0.05 eV on a centre and 1 point on a share nine times in ten, but another choice of orbitals often changes a share by 10 to 60% of itself, and typically moves a centre by 0.1 eV, or by 0.3 for an early metal's d and 0.7 for a metal's p."}, "notes": ["Our DFT code projects the states on free atoms' orbitals, made orthogonal by Löwdin's method, and our own script averages over energy, so counts and shares are approximate.", "A shell's centre is the mean energy of the middle 80% of its filled states, over all its element's atoms, and its marks are the means around their 10% and 90% points. Its count includes its share of the bonds, so a formally empty shell has one too.", "Energies are from the Fermi level, and states are counted down to −12 eV, or −17 for Zr 4d. A shell may have gaps between its marks, so its centre is a mean and needn't be a level. Weight in a distant band can pull a mark far out, and the centre too.", "Densities of states are of both spins, and are converged to about 5%, except beside narrow peaks and in dips. Those at the Fermi level are averaged over about 0.1 eV, so beside a steep edge they take in its tail.", "The rest of the states lies in shells that aren't named, such as most elements' outer s, or in no orbital, as between the atoms. Most metals' empty p shells aren't projected on, so their neighbours' counts and shares take in part of that weight.", "The remaining notes are on the crystal's structure and ground state.", "r²SCAN puts the magnetic metals Cr, Fe and Co too low in energy beside many of their compounds, so one that has been made can seem unstable, most of all where that element is among its competing phases.", "r²SCAN can give a metal moments that are too large, or that the real one lacks, and can choose the wrong order."], "structure": {"cell": {"a": 6.803}, "sites": [["Zr", "4a", 0, 0, 0], ["Co", "16e", 0.6252, 0.6252, 0.6252], ["Pd", "4c", 0.25, 0.25, 0.25]], "relaxed_in": "r²SCAN", "starting_structure": "a calculated one from the Alexandria database"}, "values": {"filled_shells": {"Zr 4d": {"electrons_per_atom": 3.2, "centre_eV": -2.71, "lower_mark_eV": -5.3, "upper_mark_eV": -0.5}, "Co 3d": {"electrons_per_atom": 7.7, "centre_eV": -2.86, "lower_mark_eV": -4.7, "upper_mark_eV": -1.0}, "Pd 4d": {"electrons_per_atom": 9.3, "centre_eV": -3.31, "lower_mark_eV": -4.9, "upper_mark_eV": -1.4}}, "states_at_the_fermi_level_per_eV_per_atom": 1.04, "mean_states_per_eV_per_atom_in_ranges_from_the_fermi_level": {"−1.5 to 0 eV": 0.88, "−0.3 to 0 eV": 0.81, "0 to 0.3 eV": 1.26, "0 to 1.5 eV": 0.95}, "shares_at_the_fermi_level_percent": {"Co 3d": 74, "Zr 4d": 11, "Pd 4d": 8, "the rest": 8}, "states_at_the_fermi_level_per_eV_per_atom_of_its_element": {"Zr 4d": 0.66, "Co 3d": 1.15, "Pd 4d": 0.47}}, "ground_state": {"method": "r²SCAN", "program": "our DFT code", "energy_above_hull_meV_per_atom": 64, "magnetic_order": "ferromagnetic"}, "notes_on_the_results": {"notes": ["Within 1.5 eV of the Fermi level the density of states, per eV and atom and averaged over about 0.1 eV, is highest (1.47) at +0.30 eV. It stays above half of that from −0.23 to +1.08 eV. Within 1.5 eV of the Fermi level it is lowest (0.42) at +1.25 eV."]}, "run_times": {"this_property": ["Our DFT code, r²SCAN single point with density of states (6 atoms, 9×9×9 k-mesh, 17×17×17 k-mesh for the density of states, spin-polarised): 70 s on 4 vCPUs (AMD EPYC)."]}}